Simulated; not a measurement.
{"formula": "NdAlO3", "space_group": "R-3c", "property": "the electronic and static permittivities, Born charges and optical vibrations at Γ", "method": {"name": "the dielectric response, starting from the crystal as relaxed in r²SCAN+rVV10", "program": "our DFT code", "run_in": "r²SCAN+rVV10", "as_run": ["Our DFT code calculated the response to a field by perturbation theory in r²SCAN, and the vibrations at Γ from displacements in r²SCAN+rVV10, for the relaxed crystal."], "by_quantity": ["birefringence: r²SCAN, of the electrons alone, at long wavelengths; in size", "electronic permittivity: r²SCAN", "refractive index: r²SCAN, of the electrons alone, at long wavelengths"], "in_general": "Perturbation theory gives the electronic permittivity and, except in most magnets, the Born charges. Where it can't take the ground state's functional, another stands in. Harmonic vibrations give the ions' part. Against measurements, r²SCAN's electronic permittivity was typically 5% off (HSE06's 2%), at worst 31% high or 66% low, and the top frequency 3%. Across 120 crystals, r²SCAN's static permittivity was typically 4% off below 20, and 21% above. Our DFT code gives the electrons' response and force constants. A repeat uses VASP. Our own scripts take slopes where runs give only forces or Berry phases, impose symmetry and sum rules, find the modes, and apply Gonze and Lee's formulas.", "caveats": ["Our PAW files hold the 4f electrons of Nd in the core, as those of a trivalent ion, so its 4f moments and levels are left out unless a method treats that shell by name."]}, "notes": ["Our DFT code calculated the response to a field by perturbation theory in r²SCAN, and the vibrations at Γ from displacements in r²SCAN+rVV10, for the relaxed crystal."], "structure": {"cell": {"a": 5.321, "c": 12.881}, "sites": [["Nd", "6a", 0, 0, 0.25], ["Al", "6b", 0, 0, 0], ["O", "18e", 0.4525, 0, 0.25]], "relaxed_in": "r²SCAN+rVV10", "starting_structure": "a calculated one from the Materials Project"}, "values": {"electronic_permittivity": "4.25 (in r²SCAN)", "static_permittivity": 22.4, "refractive_index": "2.061 (in r²SCAN)", "birefringence": "0.027 (in r²SCAN)", "lowest_optical_vibration_at_Γ_in_cm⁻¹": 57, "highest_vibration_at_Γ_without_the_longitudinal_shift_in_cm⁻¹": 783, "highest_vibration_at_Γ_with_the_longitudinal_shift_in_cm⁻¹": 783}, "notes_on_the_results": {"notes": ["Electronic permittivity ε∞, with the ions held: 4.28 in the plane of a and b and 4.17 along c, with a mean of 4.25. Well below the gap and above the vibrations, the mean gives a refractive index of 2.061, and the birefringence is 0.027, with the lower index for a field along c.", "Born charges in e, as means over directions: Nd +4.22, Al +2.95, O −2.39.", "Static permittivity, with the ions free and the cell held: 19.4 in the plane of a and b and 28.4 along c, with a mean of 22.4. Of the 18.2 that the ions add to the mean, 6.85 comes from the vibration at 205 cm⁻¹ (kinetic energy 53% O, 31% Nd and 16% Al), 6.79 from that at 158 cm⁻¹ (55% O, 33% Nd and 12% Al) and 2.97 from that at 443 cm⁻¹ (60% Al and 40% O). The polar vibrations' mean frequency, weighted by what each adds and taken over inverse squares, is 199 cm⁻¹.", "Optical vibrations at Γ, without the longitudinal shift, run from 57 to 783 cm⁻¹, and number 27. The lowest one's kinetic energy is 86% O and 14% Nd, and the highest one's 100% O. With the field that a long polar wave brings, the polar vibrations reach 763 cm⁻¹ at most, so the highest frequency is still the 783 of one that isn't polar."]}, "run_times": {"this_calculation": ["Our DFT code, r²SCAN+rVV10 finite-difference Γ-point phonons with their ground state (10 atoms, 108 k-points): 3.9 min on 16 vCPUs (Intel Xeon).", "Our DFT code, r²SCAN DFPT permittivity and Born charges with their ground state (10 atoms, 108 k-points, 144-point k-mesh for the field's response in a reduced basis): 92 s on 4 vCPUs (AMD EPYC).", "Together these used 69 vCPU-minutes."]}}